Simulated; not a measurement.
{"formula": "Dy2O3", "space_group": "Ia-3", "property": "Seebeck coefficient against doping and temperature", "of": {"carriers": "electrons"}, "method": {"name": "Boltzmann equation at a constant relaxation time, on HSE06's bands without spin–orbit coupling, as our own script fitted them to its levels and r²SCAN's", "program": "Our DFT code and BoltzTraP2 26.3.1", "known_error": "In our only tests with gaps over 1 eV in r²SCAN, on three oxides and TiCoSb, whose gaps reach 2.2 eV, it fell short of all 14 measured coefficients, typically by a third. Those tests were with spin–orbit coupling."}, "notes": ["BoltzTraP2 interpolated the bands from 44 k-points that symmetry leaves distinct, and misses further points near the edges by about 3 meV.", "Each mass is that of one parabolic band with as many electrons and the same conductivity or Seebeck coefficient.", "While one sign of carrier conducts, the coefficient depends on how the relaxation time changes with energy, and not on its length. The second set of values has scattering in proportion to the density of states, which in doped crystals missed measurements by more, nearly always falling short, and sometimes had the wrong sign.", "The highest power factor is sought among the dopings of 10¹⁷ to 10²¹ per cm³ that give the coefficient the carriers' own sign, and leave the Fermi level within 0.5 eV of the gap.", "Doping only moves the Fermi level in the static crystal's bands, which is crude at 10²¹ per cm³. Phonon drag and polarons are left out, and whether the crystal can be so doped or so heated isn't calculated.", "The remaining notes are on the crystal's structure and ground state.", "Dy is calculated as trivalent, with its 4f electrons held in the core, so their moment and levels are left out. Its PAW file is pslibrary's, regenerated with an added f projector that was set by agreement with VASP.", "The gap in r²SCAN is usually too narrow, but the 4f levels that are left out, above all Pr's and Tb's, can really lie inside a wide gap, and make the real one narrower still."], "caution": "Some of these results are doubtful; see the notes after them.", "structure": {"cell": {"a": 10.598}, "sites": [["Dy", "8a", 0, 0, 0], ["Dy", "24d", 0.2825, 0, 0.25], ["O", "48e", 0.0986, 0.141, 0.6295]], "relaxed_in": "r²SCAN", "starting_structure": "a calculated one from the Materials Project"}, "values": {"net_doping_per_cm3": [1e+18, 1e+19, 1e+20, 1e+21], "seebeck_coefficient_microvolt_per_K": {"300 K": [-397, -207, -66, null], "600 K": [-488, -293, -121, null], "900 K": [-543, -346, -163, null]}, "seebeck_coefficient_with_scattering_by_density_of_states_microvolt_per_K": {"300 K": [-346, -162, -40, null], "600 K": [-436, -243, -79, null], "900 K": [-488, -292, -114, null]}, "conductivity_over_relaxation_time_1e18_per_ohm_m_s": {"300 K": [0.058, 0.57, 5.3, null], "600 K": [0.055, 0.55, 5.2, null], "900 K": [0.052, 0.52, 4.9, null]}, "fermi_level_above_the_conduction_band_bottom_eV": {"300 K": [-0.05, 0.02, 0.15, null], "600 K": [-0.16, -0.04, 0.14, null], "900 K": [-0.3, -0.11, 0.11, null]}, "conductivity_mass_in_electron_masses": {"300 K": [0.49, 0.49, 0.53, null], "600 K": [0.51, 0.52, 0.55, null], "900 K": [0.54, 0.54, 0.57, null]}, "seebeck_mass_in_electron_masses": {"300 K": [0.47, 0.47, 0.49, null], "600 K": [0.48, 0.48, 0.49, null], "900 K": [0.49, 0.49, 0.5, null]}, "highest_power_factor_over_relaxation_time_1e10_W_per_m_K2_s": {"300 K": 2.8, "600 K": 7.6, "900 K": 13}, "doping_at_that_power_factor_per_cm3": {"300 K": 3e+19, "600 K": 7e+19, "900 K": 1e+20}, "seebeck_coefficient_at_that_power_factor_microvolt_per_K": {"300 K": -128, "600 K": -140, "900 K": -140}, "gap_of_these_bands_eV": 5.49}, "ground_state": {"method": "r²SCAN", "program": "our DFT code", "energy_above_hull_meV_per_atom": 0, "magnetic_order_without_4f_moments": "none"}, "notes_on_the_results": {"notes": ["The bands are r²SCAN's, corrected by a fit to HSE06's own levels at 33 k-points. Near the edges the fit misses a point that is left out of it by about 2 meV, on average.", "The bands have a gap of 5.49 eV, against a gap of 4.50 eV in r²SCAN. The 4f electrons of Dy are held in the core. That leaves out their moments, which would scatter the carriers, and their levels, which may lie in the gap and trap them.", "Within 0.3 eV of their bottom, the conduction bands have minima at Γ (one valley).", "These bands leave out spin–orbit coupling, which our DFT code can't give with the PAW files that we made to hold 4f in the core. It would change the coefficient wherever it splits or moves a band's edge. In VASP's r²SCAN, the bands have a gap of 4.50 eV with it, and a gap of 4.52 eV without.", "A null Seebeck coefficient at one doping is where the Fermi level would lie over 0.5 eV beyond the gap, which wasn't calculated.", "The remaining notes are on the crystal's structure and ground state.", "Only estimates put some other structures of this formula higher, so one may still be lower. They rest partly on a stored DFT result in VASP's r²SCAN+rVV10, shifted by a fit to the scale of our DFT code's r²SCAN, and partly on a structure that a learned potential relaxed, and DFT didn't."]}, "run_times": {"this_property": ["Our DFT code, r²SCAN single point with band energies, 3 runs (40 atoms, 3×3×3 k-mesh): from 8 s (bands at 8 k-points) to 19 s (bands at 45 k-points) on 16 vCPUs (AMD EPYC), summing to 36 s.", "Our DFT code, r²SCAN single point with band energies, 2 runs (40 atoms, 3×3×3 k-mesh): 18 s (bands at 3 k-points) and 19 s (bands at 4 k-points) on 4 vCPUs.", "Gaussian-process model of a hybrid's correction to the bands, 3 runs: 1 to 2 s each on 4 vCPUs (AMD EPYC), summing to 5 s.", "Our DFT code, HSE06 single point with band energies, 3 runs (40 atoms, 2×2×2 k-mesh, light settings): from 5.5 min to 6.7 min (both of those: bands at 9 k-points) on 16 vCPUs (AMD EPYC), summing to 19 min.", "BoltzTraP2, band interpolation and Boltzmann transport (40 atoms, 37 bands, 44 irreducible k-points): 7 s on 4 vCPUs (AMD EPYC).", "BoltzTraP2, band interpolation and search for valleys (40 atoms, 37 bands, 44 irreducible k-points): 2 s on 4 vCPUs (AMD EPYC).", "Together these used 5.2 vCPU-hours."]}}